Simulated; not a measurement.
{"formula": "Ca10V6O25", "space_group": "P-6", "property": "spontaneous polarisation and its reversal", "method": {"name": "the symmetry of the structure as r²SCAN relaxed it, within 0.03 Å", "program": "dft", "known_error": "A shallow polar well can be lost in this method, as that of SbSI, a real ferroelectric, was in our tests."}, "notes": ["The remaining notes are on the crystal's structure and ground state.", "In our tests on thirteen oxides of pentavalent V, the gap in r²SCAN was from 13% narrower than the measured one to 30% wider, and more often wider."], "caution": "The crystal's structure or ground state is in some doubt; see the notes after the results.", "structure": {"cell": {"a": 9.944, "c": 6.86}, "sites": [["Ca", "2g", 0, 0, 0.2448], ["Ca", "2h", "1/3", "2/3", 0.2512], ["Ca", "3j", 0.4591, 0.1013, 0], ["Ca", "3k", 0.3834, 0.3233, 0.5], ["V", "3j", 0.0862, 0.72, 0], ["V", "3k", 0.0264, 0.3044, 0.5], ["O", "1e", "2/3", "1/3", 0], ["O", "3j", 0.0241, 0.8504, 0], ["O", "3j", 0.19, 0.4749, 0], ["O", "3k", 0.076, 0.8802, 0.5], ["O", "3k", 0.1582, 0.4981, 0.5], ["O", "6l", 0.0215, 0.6002, 0.1979], ["O", "6l", 0.3436, 0.097, 0.3069]], "relaxed_in": "r²SCAN", "starting_structure": "a calculated one from the Materials Project"}, "values": {"spontaneous_polarisation_μC_per_cm2": 0}, "ground_state": {"method": "r²SCAN", "program": "dft", "energy_above_hull_meV_per_atom": 0, "magnetic_order": "none"}, "notes_on_the_results": {"notes": ["The polar starting structure relaxes into one that isn't polar, and so has nothing to reverse.", "The remaining notes are on the crystal's structure and ground state.", "The crystal's relaxation began in space group P3 with 41 atoms in the primitive cell, and ended within 0.03 Å of the higher symmetry of space group P-6.", "Learned potentials relaxed some other structures of this formula and put them higher, and DFT didn't calculate them, so one may still be lower."]}}